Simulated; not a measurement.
{"material": "amorphous SiO₂/largely crystalline HfO₂ with an oxide layer of 50% Ga and 50% Sn, at 3.6×10¹⁴ cations/cm²", "family": "thinner and thicker dipole layers between amorphous silica and largely crystalline hafnia", "design": {"dopant": "Sn", "codopant": "Ga", "share": 50, "cations": 4}, "added_cations_1e14_per_cm2": {"Ga": 1.81, "Sn": 1.81}, "method": "Learned potentials made this structure. NEP89 quenched the two films, and PET-MAD relaxed them, and then, with every mass set to 25 u, melted the middle of the stack at 5000 K, held it at 3200 K for 4.5 ps, cooled it to 1400 K in 9 ps and then to 100 K, and relaxed it. r²SCAN at 500 eV (PAW, Γ point, dipole correction) then relaxed it for up to 12 steps, towards 0.12 eV/Å. Atoms tagged 0 stayed where the potentials put them, and those tagged 2 moved as one body. The undoped stacks' and crystalline oxides' values were calculated beforehand in the DFT code, with the same PAW files. A threshold shift is the vacuum step of a blank, which is the same stack with a layer of HfO₂, less this stack's. The blank's layer has as many cations as this one. What HSE06 adds to the blank is taken from a blank with eight. No cell was tested for whether bonds still join the silica to the hafnia.", "check_against_measurements": "At this dose the method failed its check. With La, Al and Y, mean shifts from the blank were 0.165 V off, where predicting no shift gives 0.166, though the three came out in the measured order. From the stack with no layer, which wasn't the check's zero, they were 0.05 V off. The measured values were interpolated or scaled from other doses, and the other elements and quantities are unchecked at this one. No measured shift was compared for Ga. No measured shift was compared for Sn.", "limits": "There is no silicon channel, gate metal or fixed charge, and the layer was put at the interface by hand. The potentials have no explicit long-range electrostatics. PET-MAD's energies favour large dipoles more than r²SCAN's do, so it probably exaggerates differences between layers. The slab's free faces can set its gap. The melt's height is fixed by an assumed volume for each oxide, which the added thickness mostly repeats.", "note": "This is one small glass. Its step scatters from glass to glass by 0.6 to 1.2 V, depending on the layer, so only the mean of many is a prediction. A state's shares are as the DFT code divides it among the atoms, and another division would give other shares.", "zero_of_the_shifts": "The blank only adds HfO₂ to HfO₂, which should shift nothing, yet its vacuum step lies 0.21 ± 0.05 V from that of the stack with no layer, for an unknown cause. So the zero of these shifts is unsure by about that much, and those from the blank were mostly more negative than the measured ones.", "threshold_shift_of_all_cells_V": {"mean": 0.028, "standard_error": 0.079, "cells": 119, "mean_from_the_stack_with_no_layer": 0.277}, "r2SCAN": {"vacuum_step_hafnia_less_silica_eV": -0.768, "slab_gap_eV": 3.629, "highest_filled_state_shares": {"Si": 0.0, "O": 0.96, "Hf": 0.04, "Ga": 0.0, "Sn": 0.0}, "lowest_empty_state_shares": {"Si": 0.03, "O": 0.59, "Hf": 0.1, "Ga": 0.03, "Sn": 0.26}, "threshold_shift_V": -1.396, "largest_force_left_eV_per_angstrom": 0.11, "dopants": {"Ga": {"effective_coordination_number": 3.95, "oxygen_bond_angstrom": 1.854, "share_of_its_oxygens_on_Si": 0.14, "share_of_its_oxygens_on_Hf": 0.71}, "Sn": {"effective_coordination_number": 4.13, "oxygen_bond_angstrom": 1.967, "share_of_its_oxygens_on_Si": 0.33, "share_of_its_oxygens_on_Hf": 0.56}}, "Si_O_Si_bridges": 46, "oxygens_on_one_Si": 4, "O_O_bonds": 0}, "structure_from_the_learned_potentials": {"cell_angstrom": [10.5, 10.5, 28.0], "elements": "Si Si O O Si O Si O O O O O Si O O O Si O O O O Si O O Si O O O O O Si O O O O O O Si O O Si O O O Si O O O O O O Si O Si O O O Si O Si Si O Si Si Si Si Si O Si O Si O O O O Hf O Hf O O Hf O O Hf Hf Hf O Hf Hf O Hf O O O O O O O O Hf Hf O O O Hf Hf O Hf O O O O O Hf O O Hf Hf O O O Hf O O O O O Hf O O O Hf Hf O O O O Hf Hf Hf O O O O Ga O Sn Ga O O Sn O O O O", "tags": "11101100101010010100111100111001100011101110011100100000011110100000011022212222111112112111122221212221221222112112221111211121112221221121212111111111111", "positions_angstrom": [[0.624, 8.172, 10.567], [0.604, 5.319, 10.798], [9.637, 7.992, 9.936], [8.092, 8.083, 7.894], [0.242, 2.967, 9.16], [7.762, 4.233, 14.162], [3.524, 4.917, 7.919], [3.116, 3.634, 6.975], [1.531, 9.359, 9.932], [4.098, 6.416, 5.427], [4.043, 3.328, 11.49], [0.769, 2.7, 5.998], [9.86, 9.309, 12.83], [2.774, 8.664, 6.397], [2.64, 6.227, 7.56], [7.586, 1.452, 9.873], [5.498, 5.743, 6.06], [0.577, 4.51, 9.417], [1.29, 6.825, 5.472], [4.812, 10.078, 5.991], [3.861, 8.654, 10.831], [3.311, 4.762, 11.112], [1.779, 4.612, 11.691], [3.341, 0.741, 10.765], [6.309, 0.128, 6.186], [5.06, 5.32, 7.566], [5.72, 7.973, 12.569], [4.004, 6.123, 11.648], [3.384, 4.68, 9.5], [6.863, 2.955, 7.629], [2.055, 2.389, 6.954], [5.126, 2.055, 9.336], [1.319, 6.732, 10.443], [10.346, 6.828, 7.813], [1.585, 2.335, 8.513], [8.13, 5.674, 8.907], [9.891, 0.071, 11.817], [7.136, 0.892, 11.319], [5.709, 1.559, 11.833], [6.619, 6.899, 6.004], [9.757, 1.683, 11.958], [10.2, 2.282, 10.519], [7.425, 7.032, 10.933], [3.594, 10.123, 8.426], [2.75, 7.057, 6.166], [9.531, 5.397, 11.25], [7.016, 4.428, 11.293], [7.019, 9.797, 11.208], [6.418, 1.572, 5.426], [9.166, 7.465, 5.572], [8.12, 1.746, 12.31], [3.431, 10.082, 6.82], [10.021, 4.987, 6.061], [7.791, 7.989, 6.286], [2.642, 0.963, 6.456], [6.151, 4.342, 5.452], [6.517, 0.387, 7.771], [4.169, 7.683, 12.142], [0.45, 8.338, 12.181], [3.103, 9.811, 9.961], [4.441, 1.922, 10.786], [9.66, 3.036, 7.982], [7.98, 5.515, 10.621], [9.029, 7.041, 8.733], [10.364, 6.546, 6.202], [6.956, 3.012, 5.996], [6.589, 1.735, 8.656], [8.534, 3.008, 5.599], [9.867, 3.431, 6.407], [0.034, 2.32, 13.155], [7.111, 8.297, 11.863], [7.341, 9.453, 5.733], [6.156, 7.42, 22.568], [8.548, 9.169, 20.56], [3.349, 0.419, 22.515], [6.325, 3.559, 13.064], [5.827, 2.17, 20.756], [9.965, 0.416, 21.046], [6.156, 0.42, 22.568], [3.299, 9.171, 20.558], [0.744, 8.387, 17.564], [2.633, 5.116, 16.441], [2.422, 2.836, 14.941], [3.06, 2.022, 18.44], [7.623, 3.468, 15.979], [7.3, 9.169, 22.145], [1.636, 7.925, 15.71], [4.074, 3.762, 15.574], [4.714, 7.42, 21.041], [1.984, 9.866, 17.917], [3.795, 9.051, 18.158], [1.157, 2.148, 17.878], [2.269, 7.348, 18.391], [5.827, 5.669, 20.756], [3.298, 2.171, 20.558], [0.907, 0.416, 22.571], [3.298, 5.673, 20.559], [4.256, 7.465, 16.586], [8.597, 3.921, 22.52], [9.093, 5.855, 18.372], [2.052, 5.667, 22.146], [6.156, 3.921, 22.569], [0.577, 9.168, 20.758], [3.333, 8.046, 13.457], [7.301, 5.669, 22.146], [2.052, 2.167, 22.146], [9.261, 9.139, 16.881], [7.301, 2.169, 22.146], [0.906, 3.918, 22.574], [3.347, 3.92, 22.514], [7.139, 7.489, 15.423], [4.845, 7.275, 18.896], [8.548, 2.171, 20.561], [6.212, 6.833, 17.001], [8.362, 8.53, 12.914], [3.348, 7.42, 22.517], [9.964, 7.417, 21.046], [4.715, 3.921, 21.042], [0.409, 5.164, 14.421], [9.659, 3.945, 18.882], [7.582, 1.711, 17.303], [3.552, 5.78, 18.182], [0.576, 5.668, 20.759], [9.628, 0.276, 18.934], [6.011, 2.565, 15.106], [9.911, 7.714, 19.01], [0.576, 2.168, 20.761], [5.812, 0.682, 16.511], [5.187, 5.063, 16.849], [4.796, 4.44, 13.829], [0.908, 7.417, 22.571], [2.053, 9.166, 22.145], [9.964, 3.917, 21.047], [7.565, 7.296, 18.44], [8.597, 7.42, 22.52], [8.597, 0.418, 22.518], [9.578, 2.808, 16.059], [8.143, 9.244, 18.546], [4.716, 0.421, 21.043], [9.68, 2.092, 18.095], [5.826, 9.17, 20.755], [4.38, 0.427, 18.859], [8.548, 5.672, 20.561], [10.482, 6.335, 17.044], [3.407, 8.443, 15.224], [9.954, 9.682, 14.374], [0.563, 3.267, 14.763], [1.23, 6.096, 15.703], [6.855, 10.488, 14.963], [3.795, 3.87, 18.857], [8.196, 9.101, 15.169], [6.35, 9.48, 17.634], [4.281, 2.131, 16.843], [4.108, 9.923, 16.159], [7.739, 5.152, 17.054]]}, "structure_after_r2SCAN": {"cell_angstrom": [10.5, 10.5, 28.0], "elements": "Si Si O O Si O Si O O O O O Si O O O Si O O O O Si O O Si O O O O O Si O O O O O O Si O O Si O O O Si O O O O O O Si O Si O O O Si O Si Si O Si Si Si Si Si O Si O Si O O O O Hf O Hf O O Hf O O Hf Hf Hf O Hf Hf O Hf O O O O O O O O Hf Hf O O O Hf Hf O Hf O O O O O Hf O O Hf Hf O O O Hf O O O O O Hf O O O Hf Hf O O O O Hf Hf Hf O O O O Ga O Sn Ga O O Sn O O O O", "tags": "11101100101010010100111100111001100011101110011100100000011110100000011022212222111112112111122221212221221222112112221111211121112221221121212111111111111", "positions_angstrom": [[0.679, 8.158, 10.528], [0.671, 5.331, 10.748], [9.68, 8.001, 9.912], [8.092, 8.083, 7.894], [0.252, 2.977, 9.147], [8.191, 3.99, 13.959], [3.524, 4.917, 7.919], [3.116, 3.634, 6.975], [1.584, 9.368, 9.944], [4.098, 6.416, 5.427], [4.09, 3.325, 11.522], [0.769, 2.7, 5.998], [9.966, 9.272, 12.776], [2.774, 8.664, 6.397], [2.64, 6.227, 7.56], [7.624, 1.458, 9.842], [5.498, 5.743, 6.06], [0.61, 4.516, 9.373], [1.29, 6.825, 5.472], [4.812, 10.078, 5.991], [3.954, 8.64, 10.768], [3.374, 4.757, 11.107], [1.83, 4.614, 11.648], [3.412, 0.725, 10.797], [6.309, 0.128, 6.186], [5.06, 5.32, 7.566], [5.804, 7.97, 12.538], [4.057, 6.123, 11.64], [3.43, 4.66, 9.496], [6.863, 2.955, 7.629], [2.055, 2.389, 6.954], [5.15, 2.058, 9.363], [1.384, 6.73, 10.35], [10.346, 6.828, 7.813], [1.585, 2.335, 8.513], [8.13, 5.674, 8.907], [10.001, 0.002, 11.721], [7.22, 0.866, 11.286], [5.805, 1.547, 11.83], [6.619, 6.899, 6.004], [9.876, 1.606, 11.917], [10.24, 2.281, 10.499], [7.488, 7.013, 10.92], [3.594, 10.123, 8.426], [2.75, 7.057, 6.166], [9.606, 5.421, 11.213], [7.123, 4.375, 11.243], [7.094, 9.776, 11.156], [6.418, 1.572, 5.426], [9.166, 7.465, 5.572], [8.242, 1.668, 12.277], [3.431, 10.082, 6.82], [10.021, 4.987, 6.061], [7.791, 7.989, 6.286], [2.642, 0.963, 6.456], [6.151, 4.342, 5.452], [6.517, 0.387, 7.771], [4.257, 7.693, 12.094], [0.532, 8.264, 12.149], [3.153, 9.814, 9.97], [4.501, 1.918, 10.832], [9.66, 3.036, 7.982], [8.049, 5.502, 10.606], [9.029, 7.041, 8.733], [10.364, 6.546, 6.202], [6.956, 3.012, 5.996], [6.589, 1.735, 8.656], [8.534, 3.008, 5.599], [9.867, 3.431, 6.407], [0.241, 2.177, 13.088], [7.199, 8.289, 11.84], [7.341, 9.453, 5.733], [6.396, 7.29, 22.494], [8.788, 9.039, 20.487], [3.589, 0.29, 22.442], [6.585, 3.505, 13.042], [6.067, 2.04, 20.684], [10.205, 0.286, 20.973], [6.396, 0.291, 22.495], [3.539, 9.041, 20.485], [0.98, 8.258, 17.476], [2.858, 5.004, 16.417], [2.798, 2.818, 14.681], [3.352, 1.916, 18.38], [8.01, 3.364, 15.833], [7.54, 9.039, 22.072], [1.887, 7.843, 15.646], [4.371, 3.742, 15.504], [4.954, 7.29, 20.968], [2.21, 9.763, 17.794], [3.988, 8.954, 18.1], [1.471, 2.055, 17.814], [2.496, 7.246, 18.338], [6.067, 5.539, 20.682], [3.538, 2.041, 20.486], [1.147, 0.287, 22.498], [3.538, 5.543, 20.486], [4.523, 7.483, 16.484], [8.837, 3.791, 22.447], [9.307, 5.717, 18.259], [2.292, 5.537, 22.073], [6.396, 3.791, 22.496], [0.817, 9.039, 20.685], [3.43, 8.12, 13.392], [7.541, 5.539, 22.073], [2.292, 2.038, 22.073], [9.541, 8.964, 16.777], [7.541, 2.039, 22.073], [1.146, 3.788, 22.501], [3.587, 3.79, 22.441], [7.344, 7.426, 15.348], [5.072, 7.174, 18.805], [8.788, 2.041, 20.488], [6.412, 6.711, 16.912], [8.461, 8.516, 12.866], [3.588, 7.29, 22.444], [10.204, 7.288, 20.973], [4.955, 3.791, 20.969], [0.764, 5.111, 14.265], [9.938, 3.84, 18.798], [7.898, 1.798, 17.144], [3.76, 5.655, 18.189], [0.816, 5.538, 20.686], [9.838, 0.186, 18.816], [6.266, 2.546, 15.026], [10.13, 7.563, 18.92], [0.816, 2.038, 20.688], [6.06, 0.675, 16.417], [5.36, 4.996, 16.889], [5.189, 4.558, 13.858], [1.148, 7.288, 22.498], [2.293, 9.037, 22.072], [10.204, 3.788, 20.974], [7.761, 7.151, 18.334], [8.837, 7.29, 22.447], [8.837, 0.288, 22.445], [10.009, 2.752, 15.954], [8.457, 9.086, 18.478], [4.956, 0.291, 20.97], [10.006, 2.01, 17.979], [6.066, 9.041, 20.682], [4.63, 0.306, 18.784], [8.788, 5.542, 20.488], [10.708, 6.202, 16.935], [3.64, 8.463, 15.158], [10.088, 9.687, 14.302], [0.923, 3.211, 14.58], [1.499, 6.01, 15.627], [7.111, 10.494, 14.87], [4.051, 3.752, 18.842], [8.376, 9.054, 15.147], [6.795, 9.618, 17.551], [4.544, 2.116, 16.782], [4.385, 9.925, 16.093], [7.981, 5.034, 16.897]]}, "run_times": ["melt and quench of 2 cells with the learned potential PET-MAD, 64 runs (155 atoms): 1,915 to 4,981 s each on 4 vCPUs (AMD EPYC, Intel Xeon).", "r²SCAN relaxation, 128 runs (155 atoms): 108 to 999 s each on 16 vCPUs (AMD EPYC, Intel Xeon).", "HSE06 single point, 4 runs (155 atoms): 549 to 798 s each on 16 vCPUs (AMD EPYC, Intel Xeon)."]}